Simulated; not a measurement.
{"material": "amorphous Ge₃₁As₂₈Se₄₁", "nominal_atomic_percent": {"As": 28.0, "Ge": 31.0, "Se": 41.0}, "how_its_cells_were_made": "A learned potential (a NEP) cooled 6 melts of about 100 atoms (starting temperature 1200 K) at 0.7 K/ps, under 0.3 GPa, and another, PET-MAD, annealed them. VASP, in r²SCAN+rVV10 without spin, then relaxed each glass's atoms and volume at 0 K. The melts were cooled under a load, which was chosen to bring six trial glasses near their measured densities. So fast a quench leaves more disorder than a real glass has, and the composition may really crystallise or unmix.", "cell": "Number 1 of 6. One cell's values scatter about the glass's.", "atoms_in_the_cell": {"As": 28, "Ge": 31, "Se": 41}, "structure": {"method": "A learned potential's quench, last relaxed in r²SCAN+rVV10 by our DFT code.", "cubic_cell_side_angstrom": 14.074, "positions_angstrom": {"As": [[8.1, 13.38, 4.95], [12.59, 13.52, 11.82], [0.09, 9.46, 12.45], [3.04, 6.88, 6.14], [2.73, 11.4, 13.95], [11.83, 9.85, 1.61], [13.05, 7.89, 2.57], [9.19, 7.3, 0.93], [4.4, 8.54, 7.39], [1.86, 8.1, 0.85], [9.79, 5.74, 7.71], [9.98, 7.64, 9.21], [5.2, 6.97, 0.4], [13.32, 13.67, 0.09], [0.71, 2.92, 12.13], [0.63, 10.23, 0.66], [5.08, 4.85, 8.69], [2.24, 10.41, 11.72], [4.94, 11.18, 4.1], [9.41, 9.28, 2.51], [7.61, 6.36, 11.73], [13.96, 5.49, 5.69], [3.43, 8.42, 12.94], [5.97, 12.67, 5.82], [4.14, 3.44, 1.97], [6.24, 6.91, 7.82], [0.74, 7.63, 6.65], [4.61, 12.97, 10.46]], "Ge": [[13.61, 1.97, 8.76], [10.02, 6.28, 11.29], [7.7, 13.01, 2.59], [11.61, 6.13, 6.11], [10.9, 8.52, 13.79], [7.33, 7.88, 13.6], [7.44, 2.59, 1.91], [0.58, 4.17, 7.77], [1.66, 13.61, 14.05], [7.1, 10.18, 10.58], [5.33, 4.59, 0.05], [6.91, 13.77, 9.98], [2.07, 0.07, 6.34], [4.65, 7.1, 2.73], [11.9, 11.9, 4.12], [2.74, 5.51, 8.21], [12.44, 11.04, 11.71], [11.28, 4.28, 8.94], [13.83, 8.85, 4.73], [13.39, 2.04, 14.03], [2.46, 11.6, 5.89], [5.73, 1.18, 13.04], [5.85, 9.29, 5.5], [2.74, 6.19, 12.03], [5.07, 1.64, 7.09], [7.55, 7.84, 9.76], [0.54, 1.25, 3.14], [10.87, 7.72, 3.67], [10.69, 0.95, 1.93], [9.18, 11.08, 4.98], [0.06, 12.26, 8.86]], "Se": [[6.1, 3.85, 3.33], [9.28, 2.25, 3.32], [8.52, 11.98, 9.88], [11.96, 6.78, 12.57], [13.75, 13.97, 7.21], [13.37, 5.25, 9.55], [3.13, 8.94, 2.74], [4.97, 10.74, 9.7], [0.72, 13.46, 10.82], [9.73, 12.95, 1.27], [2.24, 7.13, 9.92], [4.44, 4.48, 11.89], [0.36, 11.17, 4.45], [5.21, 3.92, 6.48], [11.01, 12.13, 6.33], [5.14, 12.83, 12.78], [10.14, 3.91, 10.97], [6.45, 11.05, 2.18], [7.63, 3.78, 13.93], [0.96, 5.05, 13.22], [10.36, 5.48, 4.15], [2.57, 1.54, 13.04], [7.18, 1.07, 8.0], [7.82, 9.88, 6.7], [4.73, 0.53, 5.0], [12.28, 10.87, 9.32], [3.03, 5.32, 2.92], [3.09, 1.09, 8.29], [11.49, 2.4, 7.57], [2.09, 13.73, 2.38], [1.88, 10.94, 8.14], [10.24, 10.33, 12.36], [6.86, 10.13, 13.0], [12.32, 0.51, 3.74], [6.22, 0.57, 1.5], [11.03, 2.38, 0.05], [6.5, 7.41, 4.17], [11.56, 8.64, 5.89], [0.24, 3.17, 1.87], [7.66, 1.25, 11.58], [1.47, 2.09, 5.12]]}}, "density": {"method": "The volume that VASP's r²SCAN+rVV10 gave after the learned potential's quench.", "known_error": "It was about 4% under the measured density in 32 chalcogenide glasses and films.", "g_per_cm3": 4.52}, "thermal_conductivity": {"method": "Calculated by the harmonic theory of Allen and Feldman, in r²SCAN+rVV10 without spin, by our plane-wave PAW DFT code. That relaxed the cell's atoms again at its volume, to 0.003 eV/Å, and found its force constants by perturbation theory, at 300 eV and Γ. They were interpolated to 4×4×4 wavevectors, with the long-ranged forces of the Born charges. A mode's diffusivity sums its couplings to the others by the heat flux, and we gave that sum's delta function a Gaussian's standard deviation of 0.45 meV, which is four spacings of the lower half of the modes. The modes have Bose–Einstein statistics, and the structure is frozen at every temperature. Anharmonicity, the long free paths of sound waves, any electrons' heat and a film's interfaces are left out.", "known_error": "It usually reads low, and it failed its check on changes. For about 35 chalcogenide glasses and films at room temperature, it gave a median of about 0.75 of the measured value, and 0.6 to 1.15 for eight in ten. Most bulk selenides read about 0.7, as did Ge₂Sb₂Te₅, the best-measured film, while one laboratory's films and two Te-rich glasses mostly read high. It followed the changes among bulk Ge–Ga–Se glasses, but among like tellurides it did worse than assuming none. Other temperatures are unchecked, and many such glasses soften or crystallise below 600 K.", "at_300_k_w_per_m_k": 0.17, "along_x_y_and_z_at_300_k_w_per_m_k": [0.166, 0.172, 0.173], "by_temperature_w_per_m_k": {"100 K": 0.149, "150 K": 0.161, "200 K": 0.166, "250 K": 0.169, "300 K": 0.17, "400 K": 0.172, "500 K": 0.173, "600 K": 0.173}}, "dielectric_response": {"method": "Perturbation theory in r²SCAN+rVV10 by our DFT code, on one shifted k-point, with the ions' part from the harmonic modes at Γ. One soft mode can dominate that part in a cell.", "known_error": "These weren't checked against measurements, and defect levels in a quenched cell's gap can inflate them. In 99 chalcogenide cells the electronic constant was a median 6% above that of a method in VASP, and the static one 9%. In this cell, the program warned that the k-points may be too few for this response.", "electronic_dielectric_constant": 9.32, "static_dielectric_constant": 12.8, "mean_born_charges_e": {"As": -0.01, "Ge": 2.06, "Se": -1.56}}, "run_times": ["r²SCAN+rVV10 relaxation, perturbation theory with a field and Allen–Feldman sums in our DFT code (100 atoms): 955 s on 16 vCPUs (AMD EPYC)."]}